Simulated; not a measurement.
{"series": "H beside an impurity on one C site of 4H-SiC (at C132) in a stack of SiO₂ on 4H-SiC(11-20), by the impurity", "what_changes": "the impurity", "about": "These values are gathered from the members' own records, and the series may have further members that aren't given here. A pair of members is compared in the methods that have both. The methods disagree on it if two put it in opposite orders, each by more than any stated margin, and it's otherwise too close to tell if one is within that margin. Signs are counted likewise. A percentage is null where the mean size is within the margin. Agreement between methods doesn't show that they're right.", "quantities": [{"quantity": "the binding energy against the free atoms or radicals, in eV, with the Fermi level at mid-gap in 4H-SiC", "methods_and_checks": ["Plane-wave PAW DFT, with waves that fade out about a cutoff of 510 eV and end at 561, the one k-point (¼, ¼, ¼) and 0.01 eV of Gaussian smearing. The meta-GGA r²SCAN and the screened hybrid HSE06 each relaxed all the atoms, at a fixed lattice. The learned potential PET-MAD proposed the forms. Each defect is in its lowest held charge, and a group such as OH is whole unless a note says otherwise. A layer's band edges are calculated apart, in the same functional on a k-mesh, and lined up by the potential at its inner atoms. They are the bulk material's, and lack a thin layer's confinement, though a monolayer's are those of the lone sheet. A crystal's have r²SCAN's shift from spin–orbit coupling, which nothing else has, and a glass's lie in the tails of its bands. Against 10 measured activation energies of H₂'s reaction with dangling bonds and of the H's loss, with zero-point terms, HSE06 was 0.35 eV off on average (16% of their size). That missed our marks, but beat predicting no change between like cases. The others' mean misses were: HISS 0.36 eV (17%), r²SCAN 0.39 eV (18%). At the Si and Ge of a channel, its barriers counted from H₂ in the gas were on average 0.33 eV too low (21%), and its energies to free an H atom 0.48 eV too high (18%). Some of the measured barriers count from H₂ dissolved in the oxide, which could move that first error by 0.1 eV (6%) either way. Those are all in Si, SiGe, SiC or SiO₂, and no other material's, passivant's or step's energy was checked. r²SCAN's anharmonic X–H stretches were on average 2.6% from 12 measured ones, some of them on free surfaces. That failed our check, as it did no better between like cases than predicting no change. Against 10 measured levels of dangling bonds at Si and SiC under SiO₂, HSE06 was 0.58 eV off on average (28% of the gap). That failed our check, as it did no better between like cases than predicting no change. On Si its +1/0 levels were on average 0.31 eV too low (28%), and its 0/−1 levels 0.13 eV too high (12%). On SiC those of a C adatom over a second-layer C, which may not be the measured centre, were 2.01 eV too high (62%). On the hollow site, which was tried afterwards, its +1/0 level was 0.43 eV too low (13%), and its 0/−1 level 0.92 eV too high (28%). Against 46 measured levels of main-group defects in bulk crystals, placed in the middle of such stacks' channels, HSE06 gave a value for 43, and was 0.13 eV off on average (7% of the gap). That missed our marks, but beat predicting no change between like cases. Against 24 measured levels of transition metals placed likewise, HSE06 was 0.18 eV off on average (13% of the gap). That passed our check. Against 9 measured levels in insulators, which are less surely assigned, HSE06 gave a value for 7, and was 0.54 eV off on average (8% of the insulator's calculated gap), mostly too low. That missed our marks, but beat predicting no change between like cases. Against 36 measured valence offsets at insulators, HSE06 was 0.73 eV off on average (36% of their size), mostly too low. That missed our marks, but beat predicting no change between like cases. HSE06's isotropic hyperfine couplings were a median of 22% from 9 measured ones. That missed our marks, but beat predicting no change between like cases."], "members": [{"member": "B", "note": "At mid-gap HSE06 has the charge −1 when bare, and 0 with the passivant. In HSE06's charge +4, +3, +2 and −2 the passivant isn't bonded to B248, as it is in the rest. A level between the two sorts moves the passivant, which may have a barrier. Bare: In HSE06 these atoms have left their sites in the clean stack, by up to 1.9 Å: in charge +3, B248; in charge +2, +1 and 0, O241. The energies and levels of such a charge include that rearrangement. Bare: In charge −1 the atoms ended in different forms in HSE06 and r²SCAN, so part of their difference is one of structure. With the passivant: In HSE06 these atoms have left their sites in the clean stack, by up to 1.9 Å: in charge +4, B248; in charge +3 and +2, O241. The energies and levels of such a charge include that rearrangement.", "HSE06": 2.58, "HISS": 2.72, "r²SCAN": 2.57}, {"member": "N", "note": "At mid-gap HSE06 has the charge +1 when bare, and 0 with the passivant. In HSE06's charge +2 and 0 the passivant isn't bonded to N248, as it is in the rest. A level between the two sorts moves the passivant, which may have a barrier. Bare: In HSE06's charge 0 and −1 one of the interface's own C–O bonds has broken (C154–O241), which takes up to two electrons. A level that breaks it may be the stack's own, and not the defect's.", "HSE06": 2.95, "HISS": 3.06, "r²SCAN": 3.04}, {"member": "O", "note": "At mid-gap HSE06 has the charge 0 when bare, and +1 with the passivant. With the passivant: In HSE06 these atoms have left their sites in the clean stack, by up to 2.0 Å: in charge +2, Si153. The energies and levels of such a charge include that rearrangement.", "HSE06": 2.95, "HISS": 3.05, "r²SCAN": 2.78}, {"member": "P", "note": "With the passivant: In HSE06 these atoms have left their sites in the clean stack, by up to 1.9 Å: in charge +2, Si153. The energies and levels of such a charge include that rearrangement. With the passivant: In charge +1 the atoms ended in different forms in HSE06 and r²SCAN, so part of their difference is one of structure.", "HSE06": 2.53, "HISS": 2.53, "r²SCAN": 2.42}, {"member": "S", "note": "At mid-gap HSE06 has the charge 0 when bare, and +1 with the passivant. Bare: In r²SCAN the search found a lower electronic state for charge +2, whose energy is given without a relaxation of its own. Bare: In HSE06's charge −1 the unpaired carrier is diffuse, with 27% of its spin near the defect and at most 14% on any atom, and the level 0/−1 lies near or past a band edge. So that may be a shallow state which this small cell confines, and whose depth it can't give. With the passivant: In HSE06 these atoms have left their sites in the clean stack, by up to 2.0 Å: in charge +2, Si153. The energies and levels of such a charge include that rearrangement. With the passivant: In HSE06's charge 0 the unpaired carrier is diffuse, with 37% of its spin near the defect and at most 18% on any atom, and the level +1/0 lies near or past a band edge. So that may be a shallow state which this small cell confines, and whose depth it can't give.", "HSE06": 2.72, "HISS": 2.83, "r²SCAN": 2.55}], "agreement": {"margin": 0.05, "all methods": {"on_each_member's_sign": {"agree": 5, "disagree": 0}, "on_each_pair's_order": {"agree": 7, "disagree": 0, "too_close_to_tell": 3}}, "HISS against HSE06": {"on_each_member's_sign": {"agree": 5, "disagree": 0}, "on_each_pair's_order": {"agree": 8, "disagree": 0, "too_close_to_tell": 2}, "mean_difference": 0.092, "mean_absolute_difference_as_percent_of_the_mean_size": 3.4, "mean_absolute_difference_in_changes_between_members_as_percent_of_their_mean_size": 24.0}, "r²SCAN against HSE06": {"on_each_member's_sign": {"agree": 5, "disagree": 0}, "on_each_pair's_order": {"agree": 7, "disagree": 0, "too_close_to_tell": 3}, "mean_difference": -0.074, "mean_absolute_difference_as_percent_of_the_mean_size": 4.0, "mean_absolute_difference_in_changes_between_members_as_percent_of_their_mean_size": 56.2}}}, {"quantity": "the energy that passivation takes up, in eV, with atoms exchanged with their elements and the Fermi level at mid-gap in 4H-SiC", "methods_and_checks": ["Plane-wave PAW DFT, with waves that fade out about a cutoff of 510 eV and end at 561, the one k-point (¼, ¼, ¼) and 0.01 eV of Gaussian smearing. The meta-GGA r²SCAN and the screened hybrid HSE06 each relaxed all the atoms, at a fixed lattice. The learned potential PET-MAD proposed the forms. Each defect is in its lowest held charge, and a group such as OH is whole unless a note says otherwise. A layer's band edges are calculated apart, in the same functional on a k-mesh, and lined up by the potential at its inner atoms. They are the bulk material's, and lack a thin layer's confinement, though a monolayer's are those of the lone sheet. A crystal's have r²SCAN's shift from spin–orbit coupling, which nothing else has, and a glass's lie in the tails of its bands. Against 10 measured activation energies of H₂'s reaction with dangling bonds and of the H's loss, with zero-point terms, HSE06 was 0.35 eV off on average (16% of their size). That missed our marks, but beat predicting no change between like cases. The others' mean misses were: HISS 0.36 eV (17%), r²SCAN 0.39 eV (18%). At the Si and Ge of a channel, its barriers counted from H₂ in the gas were on average 0.33 eV too low (21%), and its energies to free an H atom 0.48 eV too high (18%). Some of the measured barriers count from H₂ dissolved in the oxide, which could move that first error by 0.1 eV (6%) either way. Those are all in Si, SiGe, SiC or SiO₂, and no other material's, passivant's or step's energy was checked. r²SCAN's anharmonic X–H stretches were on average 2.6% from 12 measured ones, some of them on free surfaces. That failed our check, as it did no better between like cases than predicting no change. Against 10 measured levels of dangling bonds at Si and SiC under SiO₂, HSE06 was 0.58 eV off on average (28% of the gap). That failed our check, as it did no better between like cases than predicting no change. On Si its +1/0 levels were on average 0.31 eV too low (28%), and its 0/−1 levels 0.13 eV too high (12%). On SiC those of a C adatom over a second-layer C, which may not be the measured centre, were 2.01 eV too high (62%). On the hollow site, which was tried afterwards, its +1/0 level was 0.43 eV too low (13%), and its 0/−1 level 0.92 eV too high (28%). Against 46 measured levels of main-group defects in bulk crystals, placed in the middle of such stacks' channels, HSE06 gave a value for 43, and was 0.13 eV off on average (7% of the gap). That missed our marks, but beat predicting no change between like cases. Against 24 measured levels of transition metals placed likewise, HSE06 was 0.18 eV off on average (13% of the gap). That passed our check. Against 9 measured levels in insulators, which are less surely assigned, HSE06 gave a value for 7, and was 0.54 eV off on average (8% of the insulator's calculated gap), mostly too low. That missed our marks, but beat predicting no change between like cases. Against 36 measured valence offsets at insulators, HSE06 was 0.73 eV off on average (36% of their size), mostly too low. That missed our marks, but beat predicting no change between like cases. HSE06's isotropic hyperfine couplings were a median of 22% from 9 measured ones. That missed our marks, but beat predicting no change between like cases."], "members": [{"member": "B", "note": "At mid-gap HSE06 has the charge −1 when bare, and 0 with the passivant. In HSE06's charge +4, +3, +2 and −2 the passivant isn't bonded to B248, as it is in the rest. A level between the two sorts moves the passivant, which may have a barrier. Bare: In HSE06 these atoms have left their sites in the clean stack, by up to 1.9 Å: in charge +3, B248; in charge +2, +1 and 0, O241. The energies and levels of such a charge include that rearrangement. Bare: In charge −1 the atoms ended in different forms in HSE06 and r²SCAN, so part of their difference is one of structure. With the passivant: In HSE06 these atoms have left their sites in the clean stack, by up to 1.9 Å: in charge +4, B248; in charge +3 and +2, O241. The energies and levels of such a charge include that rearrangement.", "HSE06": -0.31, "HISS": -0.46, "r²SCAN": -0.24}, {"member": "N", "note": "At mid-gap HSE06 has the charge +1 when bare, and 0 with the passivant. In HSE06's charge +2 and 0 the passivant isn't bonded to N248, as it is in the rest. A level between the two sorts moves the passivant, which may have a barrier. Bare: In HSE06's charge 0 and −1 one of the interface's own C–O bonds has broken (C154–O241), which takes up to two electrons. A level that breaks it may be the stack's own, and not the defect's.", "HSE06": -0.68, "HISS": -0.79, "r²SCAN": -0.71}, {"member": "O", "note": "At mid-gap HSE06 has the charge 0 when bare, and +1 with the passivant. With the passivant: In HSE06 these atoms have left their sites in the clean stack, by up to 2.0 Å: in charge +2, Si153. The energies and levels of such a charge include that rearrangement.", "HSE06": -0.68, "HISS": -0.79, "r²SCAN": -0.45}, {"member": "P", "note": "With the passivant: In HSE06 these atoms have left their sites in the clean stack, by up to 1.9 Å: in charge +2, Si153. The energies and levels of such a charge include that rearrangement. With the passivant: In charge +1 the atoms ended in different forms in HSE06 and r²SCAN, so part of their difference is one of structure.", "HSE06": -0.26, "HISS": -0.27, "r²SCAN": -0.09}, {"member": "S", "note": "At mid-gap HSE06 has the charge 0 when bare, and +1 with the passivant. Bare: In r²SCAN the search found a lower electronic state for charge +2, whose energy is given without a relaxation of its own. Bare: In HSE06's charge −1 the unpaired carrier is diffuse, with 27% of its spin near the defect and at most 14% on any atom, and the level 0/−1 lies near or past a band edge. So that may be a shallow state which this small cell confines, and whose depth it can't give. With the passivant: In HSE06 these atoms have left their sites in the clean stack, by up to 2.0 Å: in charge +2, Si153. The energies and levels of such a charge include that rearrangement. With the passivant: In HSE06's charge 0 the unpaired carrier is diffuse, with 37% of its spin near the defect and at most 18% on any atom, and the level +1/0 lies near or past a band edge. So that may be a shallow state which this small cell confines, and whose depth it can't give.", "HSE06": -0.45, "HISS": -0.57, "r²SCAN": -0.21}], "agreement": {"margin": 0.05, "all methods": {"on_each_member's_sign": {"agree": 5, "disagree": 0}, "on_each_pair's_order": {"agree": 7, "disagree": 0, "too_close_to_tell": 3}}, "HISS against HSE06": {"on_each_member's_sign": {"agree": 5, "disagree": 0}, "on_each_pair's_order": {"agree": 8, "disagree": 0, "too_close_to_tell": 2}, "mean_difference": -0.1, "mean_absolute_difference_as_percent_of_the_mean_size": 21.0, "mean_absolute_difference_in_changes_between_members_as_percent_of_their_mean_size": 24.0}, "r²SCAN against HSE06": {"on_each_member's_sign": {"agree": 5, "disagree": 0}, "on_each_pair's_order": {"agree": 7, "disagree": 0, "too_close_to_tell": 3}, "mean_difference": 0.136, "mean_absolute_difference_as_percent_of_the_mean_size": 31.1, "mean_absolute_difference_in_changes_between_members_as_percent_of_their_mean_size": 57.9}}}, {"quantity": "the level +2/+1 with the passivant, in eV over the valence edge of 4H-SiC", "methods_and_checks": ["Plane-wave PAW DFT, with waves that fade out about a cutoff of 510 eV and end at 561, the one k-point (¼, ¼, ¼) and 0.01 eV of Gaussian smearing. The meta-GGA r²SCAN and the screened hybrid HSE06 each relaxed all the atoms, at a fixed lattice. The learned potential PET-MAD proposed the forms. Each defect is in its lowest held charge, and a group such as OH is whole unless a note says otherwise. A layer's band edges are calculated apart, in the same functional on a k-mesh, and lined up by the potential at its inner atoms. They are the bulk material's, and lack a thin layer's confinement, though a monolayer's are those of the lone sheet. A crystal's have r²SCAN's shift from spin–orbit coupling, which nothing else has, and a glass's lie in the tails of its bands. Against 10 measured activation energies of H₂'s reaction with dangling bonds and of the H's loss, with zero-point terms, HSE06 was 0.35 eV off on average (16% of their size). That missed our marks, but beat predicting no change between like cases. The others' mean misses were: HISS 0.36 eV (17%), r²SCAN 0.39 eV (18%). At the Si and Ge of a channel, its barriers counted from H₂ in the gas were on average 0.33 eV too low (21%), and its energies to free an H atom 0.48 eV too high (18%). Some of the measured barriers count from H₂ dissolved in the oxide, which could move that first error by 0.1 eV (6%) either way. Those are all in Si, SiGe, SiC or SiO₂, and no other material's, passivant's or step's energy was checked. r²SCAN's anharmonic X–H stretches were on average 2.6% from 12 measured ones, some of them on free surfaces. That failed our check, as it did no better between like cases than predicting no change. Against 10 measured levels of dangling bonds at Si and SiC under SiO₂, HSE06 was 0.58 eV off on average (28% of the gap). That failed our check, as it did no better between like cases than predicting no change. On Si its +1/0 levels were on average 0.31 eV too low (28%), and its 0/−1 levels 0.13 eV too high (12%). On SiC those of a C adatom over a second-layer C, which may not be the measured centre, were 2.01 eV too high (62%). On the hollow site, which was tried afterwards, its +1/0 level was 0.43 eV too low (13%), and its 0/−1 level 0.92 eV too high (28%). Against 46 measured levels of main-group defects in bulk crystals, placed in the middle of such stacks' channels, HSE06 gave a value for 43, and was 0.13 eV off on average (7% of the gap). That missed our marks, but beat predicting no change between like cases. Against 24 measured levels of transition metals placed likewise, HSE06 was 0.18 eV off on average (13% of the gap). That passed our check. Against 9 measured levels in insulators, which are less surely assigned, HSE06 gave a value for 7, and was 0.54 eV off on average (8% of the insulator's calculated gap), mostly too low. That missed our marks, but beat predicting no change between like cases. Against 36 measured valence offsets at insulators, HSE06 was 0.73 eV off on average (36% of their size), mostly too low. That missed our marks, but beat predicting no change between like cases. HSE06's isotropic hyperfine couplings were a median of 22% from 9 measured ones. That missed our marks, but beat predicting no change between like cases."], "members": [{"member": "B", "note": "In HSE06 these two charges are never the lowest together. In HSE06's charge +4, +3, +2 and −2 the passivant isn't bonded to B248, as it is in the rest. A level between the two sorts moves the passivant, which may have a barrier. Bare: In HSE06 these atoms have left their sites in the clean stack, by up to 1.9 Å: in charge +3, B248; in charge +2, +1 and 0, O241. The energies and levels of such a charge include that rearrangement. Bare: In charge −1 the atoms ended in different forms in HSE06 and r²SCAN, so part of their difference is one of structure. With the passivant: In HSE06 these atoms have left their sites in the clean stack, by up to 1.9 Å: in charge +4, B248; in charge +3 and +2, O241. The energies and levels of such a charge include that rearrangement.", "HSE06": 0.34, "HISS": 0.52, "TASK": -0.6, "r²SCAN": -0.36}, {"member": "N", "note": "In HSE06 these two charges are never the lowest together. In HSE06's charge +2 and 0 the passivant isn't bonded to N248, as it is in the rest. A level between the two sorts moves the passivant, which may have a barrier. Bare: In HSE06's charge 0 and −1 one of the interface's own C–O bonds has broken (C154–O241), which takes up to two electrons. A level that breaks it may be the stack's own, and not the defect's.", "HSE06": 0.77, "HISS": 0.88, "TASK": 0.11, "r²SCAN": 0.07}, {"member": "O", "note": "With the passivant: In HSE06 these atoms have left their sites in the clean stack, by up to 2.0 Å: in charge +2, Si153. The energies and levels of such a charge include that rearrangement.", "HSE06": -0.24, "HISS": 0.12, "TASK": -0.58, "r²SCAN": -0.52}, {"member": "P", "note": "In HSE06 these two charges are never the lowest together. With the passivant: In HSE06 these atoms have left their sites in the clean stack, by up to 1.9 Å: in charge +2, Si153. The energies and levels of such a charge include that rearrangement. With the passivant: In charge +1 the atoms ended in different forms in HSE06 and r²SCAN, so part of their difference is one of structure.", "HSE06": 1.23, "HISS": 1.44, "TASK": 1.02, "r²SCAN": 0.77}, {"member": "S", "note": "Bare: In r²SCAN the search found a lower electronic state for charge +2, whose energy is given without a relaxation of its own. Bare: In HSE06's charge −1 the unpaired carrier is diffuse, with 27% of its spin near the defect and at most 14% on any atom, and the level 0/−1 lies near or past a band edge. So that may be a shallow state which this small cell confines, and whose depth it can't give. With the passivant: In HSE06 these atoms have left their sites in the clean stack, by up to 2.0 Å: in charge +2, Si153. The energies and levels of such a charge include that rearrangement. With the passivant: In HSE06's charge 0 the unpaired carrier is diffuse, with 37% of its spin near the defect and at most 18% on any atom, and the level +1/0 lies near or past a band edge. So that may be a shallow state which this small cell confines, and whose depth it can't give.", "HSE06": 0.1, "HISS": 0.48, "TASK": -0.23, "r²SCAN": -0.15}], "agreement": {"margin": 0.05, "HISS against HSE06": {"on_each_member's_sign": {"agree": 4, "disagree": 1}, "on_each_pair's_order": {"agree": 9, "disagree": 0, "too_close_to_tell": 1}, "mean_difference": 0.248, "mean_absolute_difference_as_percent_of_the_mean_size": 46.3, "mean_absolute_difference_in_changes_between_members_as_percent_of_their_mean_size": 19.9}, "TASK against HSE06": {"on_each_member's_sign": {"agree": 3, "disagree": 2}, "on_each_pair's_order": {"agree": 8, "disagree": 1, "too_close_to_tell": 1}, "mean_difference": -0.496, "mean_absolute_difference_as_percent_of_the_mean_size": 92.5, "mean_absolute_difference_in_changes_between_members_as_percent_of_their_mean_size": 49.6}, "r²SCAN against HSE06": {"on_each_member's_sign": {"agree": 3, "disagree": 2}, "on_each_pair's_order": {"agree": 9, "disagree": 1}, "mean_difference": -0.478, "mean_absolute_difference_as_percent_of_the_mean_size": 89.2, "mean_absolute_difference_in_changes_between_members_as_percent_of_their_mean_size": 36.6}}}, {"quantity": "the level +2/0 with the passivant, in eV over the valence edge of 4H-SiC", "methods_and_checks": ["Plane-wave PAW DFT, with waves that fade out about a cutoff of 510 eV and end at 561, the one k-point (¼, ¼, ¼) and 0.01 eV of Gaussian smearing. The meta-GGA r²SCAN and the screened hybrid HSE06 each relaxed all the atoms, at a fixed lattice. The learned potential PET-MAD proposed the forms. Each defect is in its lowest held charge, and a group such as OH is whole unless a note says otherwise. A layer's band edges are calculated apart, in the same functional on a k-mesh, and lined up by the potential at its inner atoms. They are the bulk material's, and lack a thin layer's confinement, though a monolayer's are those of the lone sheet. A crystal's have r²SCAN's shift from spin–orbit coupling, which nothing else has, and a glass's lie in the tails of its bands. Against 10 measured activation energies of H₂'s reaction with dangling bonds and of the H's loss, with zero-point terms, HSE06 was 0.35 eV off on average (16% of their size). That missed our marks, but beat predicting no change between like cases. The others' mean misses were: HISS 0.36 eV (17%), r²SCAN 0.39 eV (18%). At the Si and Ge of a channel, its barriers counted from H₂ in the gas were on average 0.33 eV too low (21%), and its energies to free an H atom 0.48 eV too high (18%). Some of the measured barriers count from H₂ dissolved in the oxide, which could move that first error by 0.1 eV (6%) either way. Those are all in Si, SiGe, SiC or SiO₂, and no other material's, passivant's or step's energy was checked. r²SCAN's anharmonic X–H stretches were on average 2.6% from 12 measured ones, some of them on free surfaces. That failed our check, as it did no better between like cases than predicting no change. Against 10 measured levels of dangling bonds at Si and SiC under SiO₂, HSE06 was 0.58 eV off on average (28% of the gap). That failed our check, as it did no better between like cases than predicting no change. On Si its +1/0 levels were on average 0.31 eV too low (28%), and its 0/−1 levels 0.13 eV too high (12%). On SiC those of a C adatom over a second-layer C, which may not be the measured centre, were 2.01 eV too high (62%). On the hollow site, which was tried afterwards, its +1/0 level was 0.43 eV too low (13%), and its 0/−1 level 0.92 eV too high (28%). Against 46 measured levels of main-group defects in bulk crystals, placed in the middle of such stacks' channels, HSE06 gave a value for 43, and was 0.13 eV off on average (7% of the gap). That missed our marks, but beat predicting no change between like cases. Against 24 measured levels of transition metals placed likewise, HSE06 was 0.18 eV off on average (13% of the gap). That passed our check. Against 9 measured levels in insulators, which are less surely assigned, HSE06 gave a value for 7, and was 0.54 eV off on average (8% of the insulator's calculated gap), mostly too low. That missed our marks, but beat predicting no change between like cases. Against 36 measured valence offsets at insulators, HSE06 was 0.73 eV off on average (36% of their size), mostly too low. That missed our marks, but beat predicting no change between like cases. HSE06's isotropic hyperfine couplings were a median of 22% from 9 measured ones. That missed our marks, but beat predicting no change between like cases."], "members": [{"member": "B", "note": "In HSE06's charge +4, +3, +2 and −2 the passivant isn't bonded to B248, as it is in the rest. A level between the two sorts moves the passivant, which may have a barrier. Bare: In HSE06 these atoms have left their sites in the clean stack, by up to 1.9 Å: in charge +3, B248; in charge +2, +1 and 0, O241. The energies and levels of such a charge include that rearrangement. Bare: In charge −1 the atoms ended in different forms in HSE06 and r²SCAN, so part of their difference is one of structure. With the passivant: In HSE06 these atoms have left their sites in the clean stack, by up to 1.9 Å: in charge +4, B248; in charge +3 and +2, O241. The energies and levels of such a charge include that rearrangement.", "HSE06": 0.3, "HISS": 0.49, "TASK": -0.26, "r²SCAN": -0.16}, {"member": "N", "note": "In HSE06's charge +2 and 0 the passivant isn't bonded to N248, as it is in the rest. A level between the two sorts moves the passivant, which may have a barrier. Bare: In HSE06's charge 0 and −1 one of the interface's own C–O bonds has broken (C154–O241), which takes up to two electrons. A level that breaks it may be the stack's own, and not the defect's.", "HSE06": 0.43, "HISS": 0.64, "TASK": -0.12, "r²SCAN": -0.07}, {"member": "P", "note": "With the passivant: In HSE06 these atoms have left their sites in the clean stack, by up to 1.9 Å: in charge +2, Si153. The energies and levels of such a charge include that rearrangement. With the passivant: In charge +1 the atoms ended in different forms in HSE06 and r²SCAN, so part of their difference is one of structure.", "HSE06": 1.01, "HISS": 1.29, "TASK": 0.68, "r²SCAN": 0.63}], "agreement": {"margin": 0.05, "HISS against HSE06": {"on_each_member's_sign": {"agree": 3, "disagree": 0}, "on_each_pair's_order": {"agree": 3, "disagree": 0}, "mean_difference": 0.227, "mean_absolute_difference_as_percent_of_the_mean_size": 39.1, "mean_absolute_difference_in_changes_between_members_as_percent_of_their_mean_size": 12.7}, "TASK against HSE06": {"on_each_member's_sign": {"agree": 1, "disagree": 2}, "on_each_pair's_order": {"agree": 3, "disagree": 0}, "mean_difference": -0.48, "mean_absolute_difference_as_percent_of_the_mean_size": 82.8, "mean_absolute_difference_in_changes_between_members_as_percent_of_their_mean_size": 32.4}, "r²SCAN against HSE06": {"on_each_member's_sign": {"agree": 1, "disagree": 2}, "on_each_pair's_order": {"agree": 3, "disagree": 0}, "mean_difference": -0.447, "mean_absolute_difference_as_percent_of_the_mean_size": 77.0, "mean_absolute_difference_in_changes_between_members_as_percent_of_their_mean_size": 16.9}}}, {"quantity": "the level +1/0 with the passivant, in eV over the valence edge of 4H-SiC", "methods_and_checks": ["Plane-wave PAW DFT, with waves that fade out about a cutoff of 510 eV and end at 561, the one k-point (¼, ¼, ¼) and 0.01 eV of Gaussian smearing. The meta-GGA r²SCAN and the screened hybrid HSE06 each relaxed all the atoms, at a fixed lattice. The learned potential PET-MAD proposed the forms. Each defect is in its lowest held charge, and a group such as OH is whole unless a note says otherwise. A layer's band edges are calculated apart, in the same functional on a k-mesh, and lined up by the potential at its inner atoms. They are the bulk material's, and lack a thin layer's confinement, though a monolayer's are those of the lone sheet. A crystal's have r²SCAN's shift from spin–orbit coupling, which nothing else has, and a glass's lie in the tails of its bands. Against 10 measured activation energies of H₂'s reaction with dangling bonds and of the H's loss, with zero-point terms, HSE06 was 0.35 eV off on average (16% of their size). That missed our marks, but beat predicting no change between like cases. The others' mean misses were: HISS 0.36 eV (17%), r²SCAN 0.39 eV (18%). At the Si and Ge of a channel, its barriers counted from H₂ in the gas were on average 0.33 eV too low (21%), and its energies to free an H atom 0.48 eV too high (18%). Some of the measured barriers count from H₂ dissolved in the oxide, which could move that first error by 0.1 eV (6%) either way. Those are all in Si, SiGe, SiC or SiO₂, and no other material's, passivant's or step's energy was checked. r²SCAN's anharmonic X–H stretches were on average 2.6% from 12 measured ones, some of them on free surfaces. That failed our check, as it did no better between like cases than predicting no change. Against 10 measured levels of dangling bonds at Si and SiC under SiO₂, HSE06 was 0.58 eV off on average (28% of the gap). That failed our check, as it did no better between like cases than predicting no change. On Si its +1/0 levels were on average 0.31 eV too low (28%), and its 0/−1 levels 0.13 eV too high (12%). On SiC those of a C adatom over a second-layer C, which may not be the measured centre, were 2.01 eV too high (62%). On the hollow site, which was tried afterwards, its +1/0 level was 0.43 eV too low (13%), and its 0/−1 level 0.92 eV too high (28%). Against 46 measured levels of main-group defects in bulk crystals, placed in the middle of such stacks' channels, HSE06 gave a value for 43, and was 0.13 eV off on average (7% of the gap). That missed our marks, but beat predicting no change between like cases. Against 24 measured levels of transition metals placed likewise, HSE06 was 0.18 eV off on average (13% of the gap). That passed our check. Against 9 measured levels in insulators, which are less surely assigned, HSE06 gave a value for 7, and was 0.54 eV off on average (8% of the insulator's calculated gap), mostly too low. That missed our marks, but beat predicting no change between like cases. Against 36 measured valence offsets at insulators, HSE06 was 0.73 eV off on average (36% of their size), mostly too low. That missed our marks, but beat predicting no change between like cases. HSE06's isotropic hyperfine couplings were a median of 22% from 9 measured ones. That missed our marks, but beat predicting no change between like cases."], "members": [{"member": "B", "note": "In HSE06 these two charges are never the lowest together. In HSE06's charge +4, +3, +2 and −2 the passivant isn't bonded to B248, as it is in the rest. A level between the two sorts moves the passivant, which may have a barrier. Bare: In HSE06 these atoms have left their sites in the clean stack, by up to 1.9 Å: in charge +3, B248; in charge +2, +1 and 0, O241. The energies and levels of such a charge include that rearrangement. Bare: In charge −1 the atoms ended in different forms in HSE06 and r²SCAN, so part of their difference is one of structure. With the passivant: In HSE06 these atoms have left their sites in the clean stack, by up to 1.9 Å: in charge +4, B248; in charge +3 and +2, O241. The energies and levels of such a charge include that rearrangement.", "HSE06": 0.27, "HISS": 0.46, "TASK": 0.09, "r²SCAN": 0.03}, {"member": "N", "note": "In HSE06 these two charges are never the lowest together. In HSE06's charge +2 and 0 the passivant isn't bonded to N248, as it is in the rest. A level between the two sorts moves the passivant, which may have a barrier. Bare: In HSE06's charge 0 and −1 one of the interface's own C–O bonds has broken (C154–O241), which takes up to two electrons. A level that breaks it may be the stack's own, and not the defect's.", "HSE06": 0.1, "HISS": 0.39, "TASK": -0.34, "r²SCAN": -0.22}, {"member": "O", "note": "In HSE06 these two charges are never the lowest together. With the passivant: In HSE06 these atoms have left their sites in the clean stack, by up to 2.0 Å: in charge +2, Si153. The energies and levels of such a charge include that rearrangement.", "HSE06": 2.98, "HISS": 3.33, "TASK": 2.9, "r²SCAN": 2.53}, {"member": "P", "note": "In HSE06 these two charges are never the lowest together. With the passivant: In HSE06 these atoms have left their sites in the clean stack, by up to 1.9 Å: in charge +2, Si153. The energies and levels of such a charge include that rearrangement. With the passivant: In charge +1 the atoms ended in different forms in HSE06 and r²SCAN, so part of their difference is one of structure.", "HSE06": 0.79, "HISS": 1.14, "TASK": 0.33, "r²SCAN": 0.49}, {"member": "S", "note": "In HSE06 these two charges are never the lowest together. Bare: In r²SCAN the search found a lower electronic state for charge +2, whose energy is given without a relaxation of its own. Bare: In HSE06's charge −1 the unpaired carrier is diffuse, with 27% of its spin near the defect and at most 14% on any atom, and the level 0/−1 lies near or past a band edge. So that may be a shallow state which this small cell confines, and whose depth it can't give. With the passivant: In HSE06 these atoms have left their sites in the clean stack, by up to 2.0 Å: in charge +2, Si153. The energies and levels of such a charge include that rearrangement. With the passivant: In HSE06's charge 0 the unpaired carrier is diffuse, with 37% of its spin near the defect and at most 18% on any atom, and the level +1/0 lies near or past a band edge. So that may be a shallow state which this small cell confines, and whose depth it can't give.", "HSE06": 3.14, "HISS": 3.58, "TASK": 2.95, "r²SCAN": 2.66}], "agreement": {"margin": 0.05, "HISS against HSE06": {"on_each_member's_sign": {"agree": 5, "disagree": 0}, "on_each_pair's_order": {"agree": 10, "disagree": 0}, "mean_difference": 0.324, "mean_absolute_difference_as_percent_of_the_mean_size": 22.3, "mean_absolute_difference_in_changes_between_members_as_percent_of_their_mean_size": 6.4}, "TASK against HSE06": {"on_each_member's_sign": {"agree": 4, "disagree": 1}, "on_each_pair's_order": {"agree": 9, "disagree": 0, "too_close_to_tell": 1}, "mean_difference": -0.27, "mean_absolute_difference_as_percent_of_the_mean_size": 18.5, "mean_absolute_difference_in_changes_between_members_as_percent_of_their_mean_size": 11.6}, "r²SCAN against HSE06": {"on_each_member's_sign": {"agree": 3, "disagree": 1, "too_close_to_tell": 1}, "on_each_pair's_order": {"agree": 10, "disagree": 0}, "mean_difference": -0.358, "mean_absolute_difference_as_percent_of_the_mean_size": 24.6, "mean_absolute_difference_in_changes_between_members_as_percent_of_their_mean_size": 7.2}}}, {"quantity": "the level 0/−1 with the passivant, in eV over the valence edge of 4H-SiC", "methods_and_checks": ["Plane-wave PAW DFT, with waves that fade out about a cutoff of 510 eV and end at 561, the one k-point (¼, ¼, ¼) and 0.01 eV of Gaussian smearing. The meta-GGA r²SCAN and the screened hybrid HSE06 each relaxed all the atoms, at a fixed lattice. The learned potential PET-MAD proposed the forms. Each defect is in its lowest held charge, and a group such as OH is whole unless a note says otherwise. A layer's band edges are calculated apart, in the same functional on a k-mesh, and lined up by the potential at its inner atoms. They are the bulk material's, and lack a thin layer's confinement, though a monolayer's are those of the lone sheet. A crystal's have r²SCAN's shift from spin–orbit coupling, which nothing else has, and a glass's lie in the tails of its bands. Against 10 measured activation energies of H₂'s reaction with dangling bonds and of the H's loss, with zero-point terms, HSE06 was 0.35 eV off on average (16% of their size). That missed our marks, but beat predicting no change between like cases. The others' mean misses were: HISS 0.36 eV (17%), r²SCAN 0.39 eV (18%). At the Si and Ge of a channel, its barriers counted from H₂ in the gas were on average 0.33 eV too low (21%), and its energies to free an H atom 0.48 eV too high (18%). Some of the measured barriers count from H₂ dissolved in the oxide, which could move that first error by 0.1 eV (6%) either way. Those are all in Si, SiGe, SiC or SiO₂, and no other material's, passivant's or step's energy was checked. r²SCAN's anharmonic X–H stretches were on average 2.6% from 12 measured ones, some of them on free surfaces. That failed our check, as it did no better between like cases than predicting no change. Against 10 measured levels of dangling bonds at Si and SiC under SiO₂, HSE06 was 0.58 eV off on average (28% of the gap). That failed our check, as it did no better between like cases than predicting no change. On Si its +1/0 levels were on average 0.31 eV too low (28%), and its 0/−1 levels 0.13 eV too high (12%). On SiC those of a C adatom over a second-layer C, which may not be the measured centre, were 2.01 eV too high (62%). On the hollow site, which was tried afterwards, its +1/0 level was 0.43 eV too low (13%), and its 0/−1 level 0.92 eV too high (28%). Against 46 measured levels of main-group defects in bulk crystals, placed in the middle of such stacks' channels, HSE06 gave a value for 43, and was 0.13 eV off on average (7% of the gap). That missed our marks, but beat predicting no change between like cases. Against 24 measured levels of transition metals placed likewise, HSE06 was 0.18 eV off on average (13% of the gap). That passed our check. Against 9 measured levels in insulators, which are less surely assigned, HSE06 gave a value for 7, and was 0.54 eV off on average (8% of the insulator's calculated gap), mostly too low. That missed our marks, but beat predicting no change between like cases. Against 36 measured valence offsets at insulators, HSE06 was 0.73 eV off on average (36% of their size), mostly too low. That missed our marks, but beat predicting no change between like cases. HSE06's isotropic hyperfine couplings were a median of 22% from 9 measured ones. That missed our marks, but beat predicting no change between like cases."], "members": [{"member": "B", "note": "In HSE06's charge +4, +3, +2 and −2 the passivant isn't bonded to B248, as it is in the rest. A level between the two sorts moves the passivant, which may have a barrier. Bare: In HSE06 these atoms have left their sites in the clean stack, by up to 1.9 Å: in charge +3, B248; in charge +2, +1 and 0, O241. The energies and levels of such a charge include that rearrangement. Bare: In charge −1 the atoms ended in different forms in HSE06 and r²SCAN, so part of their difference is one of structure. With the passivant: In HSE06 these atoms have left their sites in the clean stack, by up to 1.9 Å: in charge +4, B248; in charge +3 and +2, O241. The energies and levels of such a charge include that rearrangement.", "HSE06": 3.14, "HISS": 3.54, "TASK": 3.08, "r²SCAN": 2.71}, {"member": "O", "note": "In HSE06 these two charges are never the lowest together. With the passivant: In HSE06 these atoms have left their sites in the clean stack, by up to 2.0 Å: in charge +2, Si153. The energies and levels of such a charge include that rearrangement.", "HSE06": 2.46, "HISS": 2.77, "TASK": 1.98, "r²SCAN": 2.01}, {"member": "P", "note": "In HSE06 these two charges are never the lowest together. With the passivant: In HSE06 these atoms have left their sites in the clean stack, by up to 1.9 Å: in charge +2, Si153. The energies and levels of such a charge include that rearrangement. With the passivant: In charge +1 the atoms ended in different forms in HSE06 and r²SCAN, so part of their difference is one of structure.", "HSE06": 4.06, "HISS": 4.49, "TASK": 3.84, "r²SCAN": 3.51}, {"member": "S", "note": "In HSE06 these two charges are never the lowest together. Bare: In r²SCAN the search found a lower electronic state for charge +2, whose energy is given without a relaxation of its own. Bare: In HSE06's charge −1 the unpaired carrier is diffuse, with 27% of its spin near the defect and at most 14% on any atom, and the level 0/−1 lies near or past a band edge. So that may be a shallow state which this small cell confines, and whose depth it can't give. With the passivant: In HSE06 these atoms have left their sites in the clean stack, by up to 2.0 Å: in charge +2, Si153. The energies and levels of such a charge include that rearrangement. With the passivant: In HSE06's charge 0 the unpaired carrier is diffuse, with 37% of its spin near the defect and at most 18% on any atom, and the level +1/0 lies near or past a band edge. So that may be a shallow state which this small cell confines, and whose depth it can't give.", "HSE06": 2.63, "HISS": 3.01, "TASK": 2.29, "r²SCAN": 2.23}], "agreement": {"margin": 0.05, "HISS against HSE06": {"on_each_member's_sign": {"agree": 4, "disagree": 0}, "on_each_pair's_order": {"agree": 6, "disagree": 0}, "mean_difference": 0.38, "mean_absolute_difference_as_percent_of_the_mean_size": 12.4, "mean_absolute_difference_in_changes_between_members_as_percent_of_their_mean_size": 7.2}, "TASK against HSE06": {"on_each_member's_sign": {"agree": 4, "disagree": 0}, "on_each_pair's_order": {"agree": 6, "disagree": 0}, "mean_difference": -0.275, "mean_absolute_difference_as_percent_of_the_mean_size": 9.0, "mean_absolute_difference_in_changes_between_members_as_percent_of_their_mean_size": 26.0}, "r²SCAN against HSE06": {"on_each_member's_sign": {"agree": 4, "disagree": 0}, "on_each_pair's_order": {"agree": 6, "disagree": 0}, "mean_difference": -0.458, "mean_absolute_difference_as_percent_of_the_mean_size": 14.9, "mean_absolute_difference_in_changes_between_members_as_percent_of_their_mean_size": 8.9}}}, {"quantity": "the level −1/−2 with the passivant, in eV over the valence edge of 4H-SiC", "methods_and_checks": ["Plane-wave PAW DFT, with waves that fade out about a cutoff of 510 eV and end at 561, the one k-point (¼, ¼, ¼) and 0.01 eV of Gaussian smearing. The meta-GGA r²SCAN and the screened hybrid HSE06 each relaxed all the atoms, at a fixed lattice. The learned potential PET-MAD proposed the forms. Each defect is in its lowest held charge, and a group such as OH is whole unless a note says otherwise. A layer's band edges are calculated apart, in the same functional on a k-mesh, and lined up by the potential at its inner atoms. They are the bulk material's, and lack a thin layer's confinement, though a monolayer's are those of the lone sheet. A crystal's have r²SCAN's shift from spin–orbit coupling, which nothing else has, and a glass's lie in the tails of its bands. Against 10 measured activation energies of H₂'s reaction with dangling bonds and of the H's loss, with zero-point terms, HSE06 was 0.35 eV off on average (16% of their size). That missed our marks, but beat predicting no change between like cases. The others' mean misses were: HISS 0.36 eV (17%), r²SCAN 0.39 eV (18%). At the Si and Ge of a channel, its barriers counted from H₂ in the gas were on average 0.33 eV too low (21%), and its energies to free an H atom 0.48 eV too high (18%). Some of the measured barriers count from H₂ dissolved in the oxide, which could move that first error by 0.1 eV (6%) either way. Those are all in Si, SiGe, SiC or SiO₂, and no other material's, passivant's or step's energy was checked. r²SCAN's anharmonic X–H stretches were on average 2.6% from 12 measured ones, some of them on free surfaces. That failed our check, as it did no better between like cases than predicting no change. Against 10 measured levels of dangling bonds at Si and SiC under SiO₂, HSE06 was 0.58 eV off on average (28% of the gap). That failed our check, as it did no better between like cases than predicting no change. On Si its +1/0 levels were on average 0.31 eV too low (28%), and its 0/−1 levels 0.13 eV too high (12%). On SiC those of a C adatom over a second-layer C, which may not be the measured centre, were 2.01 eV too high (62%). On the hollow site, which was tried afterwards, its +1/0 level was 0.43 eV too low (13%), and its 0/−1 level 0.92 eV too high (28%). Against 46 measured levels of main-group defects in bulk crystals, placed in the middle of such stacks' channels, HSE06 gave a value for 43, and was 0.13 eV off on average (7% of the gap). That missed our marks, but beat predicting no change between like cases. Against 24 measured levels of transition metals placed likewise, HSE06 was 0.18 eV off on average (13% of the gap). That passed our check. Against 9 measured levels in insulators, which are less surely assigned, HSE06 gave a value for 7, and was 0.54 eV off on average (8% of the insulator's calculated gap), mostly too low. That missed our marks, but beat predicting no change between like cases. Against 36 measured valence offsets at insulators, HSE06 was 0.73 eV off on average (36% of their size), mostly too low. That missed our marks, but beat predicting no change between like cases. HSE06's isotropic hyperfine couplings were a median of 22% from 9 measured ones. That missed our marks, but beat predicting no change between like cases."], "members": [{"member": "B", "note": "In HSE06's charge +4, +3, +2 and −2 the passivant isn't bonded to B248, as it is in the rest. A level between the two sorts moves the passivant, which may have a barrier. Bare: In HSE06 these atoms have left their sites in the clean stack, by up to 1.9 Å: in charge +3, B248; in charge +2, +1 and 0, O241. The energies and levels of such a charge include that rearrangement. Bare: In charge −1 the atoms ended in different forms in HSE06 and r²SCAN, so part of their difference is one of structure. With the passivant: In HSE06 these atoms have left their sites in the clean stack, by up to 1.9 Å: in charge +4, B248; in charge +3 and +2, O241. The energies and levels of such a charge include that rearrangement.", "HSE06": 3.38, "HISS": 3.87, "TASK": 3.29, "r²SCAN": 3.1}, {"member": "P", "note": "In HSE06 these two charges are never the lowest together. With the passivant: In HSE06 these atoms have left their sites in the clean stack, by up to 1.9 Å: in charge +2, Si153. The energies and levels of such a charge include that rearrangement. With the passivant: In charge +1 the atoms ended in different forms in HSE06 and r²SCAN, so part of their difference is one of structure.", "HSE06": 2.83, "HISS": 3.31, "TASK": 2.54, "r²SCAN": 2.45}], "agreement": {"margin": 0.05, "HISS against HSE06": {"on_each_member's_sign": {"agree": 2, "disagree": 0}, "on_each_pair's_order": {"agree": 1, "disagree": 0}, "mean_difference": 0.485, "mean_absolute_difference_as_percent_of_the_mean_size": 15.6, "mean_absolute_difference_in_changes_between_members_as_percent_of_their_mean_size": 1.8}, "TASK against HSE06": {"on_each_member's_sign": {"agree": 2, "disagree": 0}, "on_each_pair's_order": {"agree": 1, "disagree": 0}, "mean_difference": -0.19, "mean_absolute_difference_as_percent_of_the_mean_size": 6.1, "mean_absolute_difference_in_changes_between_members_as_percent_of_their_mean_size": 36.4}, "r²SCAN against HSE06": {"on_each_member's_sign": {"agree": 2, "disagree": 0}, "on_each_pair's_order": {"agree": 1, "disagree": 0}, "mean_difference": -0.33, "mean_absolute_difference_as_percent_of_the_mean_size": 10.6, "mean_absolute_difference_in_changes_between_members_as_percent_of_their_mean_size": 18.2}}}, {"quantity": "the level +1/−1 with the passivant, in eV over the valence edge of 4H-SiC", "methods_and_checks": ["Plane-wave PAW DFT, with waves that fade out about a cutoff of 510 eV and end at 561, the one k-point (¼, ¼, ¼) and 0.01 eV of Gaussian smearing. The meta-GGA r²SCAN and the screened hybrid HSE06 each relaxed all the atoms, at a fixed lattice. The learned potential PET-MAD proposed the forms. Each defect is in its lowest held charge, and a group such as OH is whole unless a note says otherwise. A layer's band edges are calculated apart, in the same functional on a k-mesh, and lined up by the potential at its inner atoms. They are the bulk material's, and lack a thin layer's confinement, though a monolayer's are those of the lone sheet. A crystal's have r²SCAN's shift from spin–orbit coupling, which nothing else has, and a glass's lie in the tails of its bands. Against 10 measured activation energies of H₂'s reaction with dangling bonds and of the H's loss, with zero-point terms, HSE06 was 0.35 eV off on average (16% of their size). That missed our marks, but beat predicting no change between like cases. The others' mean misses were: HISS 0.36 eV (17%), r²SCAN 0.39 eV (18%). At the Si and Ge of a channel, its barriers counted from H₂ in the gas were on average 0.33 eV too low (21%), and its energies to free an H atom 0.48 eV too high (18%). Some of the measured barriers count from H₂ dissolved in the oxide, which could move that first error by 0.1 eV (6%) either way. Those are all in Si, SiGe, SiC or SiO₂, and no other material's, passivant's or step's energy was checked. r²SCAN's anharmonic X–H stretches were on average 2.6% from 12 measured ones, some of them on free surfaces. That failed our check, as it did no better between like cases than predicting no change. Against 10 measured levels of dangling bonds at Si and SiC under SiO₂, HSE06 was 0.58 eV off on average (28% of the gap). That failed our check, as it did no better between like cases than predicting no change. On Si its +1/0 levels were on average 0.31 eV too low (28%), and its 0/−1 levels 0.13 eV too high (12%). On SiC those of a C adatom over a second-layer C, which may not be the measured centre, were 2.01 eV too high (62%). On the hollow site, which was tried afterwards, its +1/0 level was 0.43 eV too low (13%), and its 0/−1 level 0.92 eV too high (28%). Against 46 measured levels of main-group defects in bulk crystals, placed in the middle of such stacks' channels, HSE06 gave a value for 43, and was 0.13 eV off on average (7% of the gap). That missed our marks, but beat predicting no change between like cases. Against 24 measured levels of transition metals placed likewise, HSE06 was 0.18 eV off on average (13% of the gap). That passed our check. Against 9 measured levels in insulators, which are less surely assigned, HSE06 gave a value for 7, and was 0.54 eV off on average (8% of the insulator's calculated gap), mostly too low. That missed our marks, but beat predicting no change between like cases. Against 36 measured valence offsets at insulators, HSE06 was 0.73 eV off on average (36% of their size), mostly too low. That missed our marks, but beat predicting no change between like cases. HSE06's isotropic hyperfine couplings were a median of 22% from 9 measured ones. That missed our marks, but beat predicting no change between like cases."], "members": [{"member": "O", "note": "With the passivant: In HSE06 these atoms have left their sites in the clean stack, by up to 2.0 Å: in charge +2, Si153. The energies and levels of such a charge include that rearrangement.", "HSE06": 2.72, "HISS": 3.05, "TASK": 2.44, "r²SCAN": 2.27}, {"member": "S", "note": "Bare: In r²SCAN the search found a lower electronic state for charge +2, whose energy is given without a relaxation of its own. Bare: In HSE06's charge −1 the unpaired carrier is diffuse, with 27% of its spin near the defect and at most 14% on any atom, and the level 0/−1 lies near or past a band edge. So that may be a shallow state which this small cell confines, and whose depth it can't give. With the passivant: In HSE06 these atoms have left their sites in the clean stack, by up to 2.0 Å: in charge +2, Si153. The energies and levels of such a charge include that rearrangement. With the passivant: In HSE06's charge 0 the unpaired carrier is diffuse, with 37% of its spin near the defect and at most 18% on any atom, and the level +1/0 lies near or past a band edge. So that may be a shallow state which this small cell confines, and whose depth it can't give.", "HSE06": 2.89, "HISS": 3.3, "TASK": 2.62, "r²SCAN": 2.44}], "agreement": {"margin": 0.05, "HISS against HSE06": {"on_each_member's_sign": {"agree": 2, "disagree": 0}, "on_each_pair's_order": {"agree": 1, "disagree": 0}, "mean_difference": 0.37, "mean_absolute_difference_as_percent_of_the_mean_size": 13.2, "mean_absolute_difference_in_changes_between_members_as_percent_of_their_mean_size": 47.1}, "TASK against HSE06": {"on_each_member's_sign": {"agree": 2, "disagree": 0}, "on_each_pair's_order": {"agree": 1, "disagree": 0}, "mean_difference": -0.275, "mean_absolute_difference_as_percent_of_the_mean_size": 9.8, "mean_absolute_difference_in_changes_between_members_as_percent_of_their_mean_size": 5.9}, "r²SCAN against HSE06": {"on_each_member's_sign": {"agree": 2, "disagree": 0}, "on_each_pair's_order": {"agree": 1, "disagree": 0}, "mean_difference": -0.45, "mean_absolute_difference_as_percent_of_the_mean_size": 16.0, "mean_absolute_difference_in_changes_between_members_as_percent_of_their_mean_size": 0.0}}}]}